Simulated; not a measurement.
{"material": "LaTe on AlN(10-10)", "family": "contacts to nitride semiconductors", "design": {"semiconductor": "AlN", "face": "(10-10)", "contact": "LaTe"}, "name": "LaTe on AlN(10-10)", "semiconductor": "AlN", "semiconductor_face": "(10-10)", "contact": "LaTe", "contact_structure": "relaxed from COD 4344351", "contact_space_group": "Fm-3m", "spin": "none, so any magnetic order is left out", "terminating_element": null, "segregated_element": null, "method": "Periodic cells of alternating semiconductor and contact, each with two interfaces and its own orientation of the contact, which takes the strain. The learned potential PET-MAD chose each cell's endings and arrangement. Our DFT code then relaxed all but the semiconductor's middle in r²SCAN (PAW, 480 eV). A barrier joins r²SCAN's Fermi level to the bulk's HSE06 band edges through the electrostatic potential in that middle, with spin–orbit coupling in the valence edge. It and the interface energy are means of the cell's two interfaces. The interface energy is against the bulk semiconductor and the strained contact, whose strain energy is the learned potential's, at the chemical potentials given, which are in the middle of any range that is left free, and against the pure element for any added atoms. That with no reservoir has each cell at the potentials that favour it least, of those that the two crystals allow. A relaxation has settled once its forces are under 0.12 eV/Å and the next step promises under 0.03 eV, or once they are under 0.35 eV/Å and two steps have gained under 0.03 eV.", "check_against_measurements": {"summary": "This method failed its comparison with measurements on such contacts. Against published electron barriers of 13 contacts on GaN and AlN, it was 1.16 eV off (root mean square), though studies of n-type and p-type layers differ by more than that among themselves. Within one study, the difference between two contacts was 1.00 eV off, which is worse than the 0.42 eV of predicting none. AlGaN₂, BN, most compounds and interface energies are unchecked. That comparison came before the search was made to favour stoichiometric faces, and a rerun of most of its cases was still worse than predicting none. The calculated gaps of GaN and AlN are 3.15 and 5.61 eV, against a measured 3.43 (Liu et al., MRS Proceedings) and 6.02 (Physical Review B 82, 075208, 2010). So these values are this method's, and aren't known to be a real contact's.", "properties": {}}, "notes": ["with one cell, the barrier is that of the arrangement found, and another search could give a different one", "every interface is clean and at 0 K; the search lets the outer 3 to 4 Å of each crystal mix, which for a reactive metal can take up most or all of the contact, as that may be only 11 Å thick", "the search is short and can miss the lowest arrangement, and the barriers have no image lowering or band bending", "the k-mesh is shifted to leave out the zone's centre, so states at a band's very edge aren't sampled; a negative barrier means that the Fermi level lies in the band, and its size is rough", "VASP supplied the band edges' small steps from the k-mesh to the true extrema, and the spin–orbit shift", "in choosing the cells, any more or less N than a stoichiometric face has was priced at whichever end of the semiconductor's range of chemical potentials favours it least"], "electron_barrier_eV": 2.08, "hole_barrier_eV": 3.53, "hse06_band_gap_eV": 5.61, "interface_energy_J_per_m2": 1.77, "interface_energy_with_no_reservoir_J_per_m2": 2.25, "values_are": "means over the cells", "cells_without_a_result": 0, "barrier_standard_error_eV": 0.27, "barrier_standard_error_is": "from the 0.27 eV by which such a contact's cells usually scatter", "chemical_potentials_against_the_elements_eV": {"Al": -1.63, "N": -1.63, "La": -1.84, "Te": -1.84}, "cells": [{"contact_face": "(100)", "contact_strains_percent": [2.1, -4.4], "area_angstrom2": 61.8, "formula": "Al72La13N72Te15", "electron_barrier_eV": 2.08, "hole_barrier_eV": 3.53, "interface_energy_J_per_m2": 1.77, "k_mesh": [4, 4, 1], "largest_force_eV_per_angstrom": 0.076, "relaxation_settled": true, "thickest_mixed_layer_angstrom": 0.0, "contact_atoms": 28, "contact_atoms_over_3.6_angstrom_from_the_semiconductors": 18, "structure_from_the_learned_potential": {"lattice_angstrom": [[-6.212, 0.0, 0.0], [-3.106, -9.947, 0.0], [1.551, 4.149, 40.654]], "species": ["Te", "Te", "Te", "La", "La", "N", "N", "N", "N", "Al", "Al", "Al", "Al", "N", "Al", "Al", "N", "N", "N", "Al", "Al", "N", "N", "Al", "N", "Al", "Al", "Al", "N", "N", "N", "N", "N", "Al", "Al", "Al", "Al", "Al", "N", "Al", "N", "Al", "N", "Al", "N", "Al", "N", "Al", "N", "Al", "N", "Al", "N", "Al", "N", "Al", "N", "Al", "N", "Al", "N", "Al", "N", "Al", "N", "Al", "N", "Al", "N", "Al", "N", "Al", "N", "Al", "N", "Al", "N", "Al", "N", "Al", "N", "Al", "N", "Al", "N", "Al", "N", "Al", "N", "Al", "N", "Al", "N", "Al", "N", "Al", "N", "Al", "N", "Al", "N", "Al", "N", "Al", "N", "Al", "N", "Al", "N", "Al", "N", "Al", "N", "Al", "N", "Al", "N", "Al", "Al", "Al", "Al", "N", "N", "N", "N", "Al", "Al", "N", "Al", "N", "Al", "N", "N", "Al", "Al", "N", "N", "N", "Al", "Al", "N", "Al", "Al", "Al", "Al", "N", "N", "N", "N", "La", "La", "Te", "Te", "Te", "La", "La", "La", "Te", "Te", "Te", "La", "La", "La", "Te", "Te", "Te", "La", "La", "La", "Te", "Te", "Te"], "cartesian_positions_angstrom": [[-7.772, -5.915, -14.075], [-4.663, -3.335, -13.986], [-4.684, -9.629, -13.721], [-4.663, -6.548, -13.435], [-1.554, -2.747, -13.232], [-6.14, -6.86, -11.238], [-3.181, -6.861, -11.238], [-3.035, -1.941, -11.218], [-6.285, -1.941, -11.218], [-3.054, -0.108, -11.177], [-6.267, -0.11, -11.168], [-6.209, -5.091, -10.901], [-3.11, -5.092, -10.905], [-7.766, -9.382, -10.49], [-7.766, -7.48, -10.475], [-4.659, -2.461, -10.417], [-1.554, -4.356, -10.316], [-4.661, -9.374, -10.299], [-4.66, -4.36, -10.288], [-4.659, -7.492, -10.279], [-1.554, -2.443, -10.202], [-7.766, -6.883, -8.612], [-4.66, -1.894, -8.578], [-4.659, -0.002, -8.546], [-4.66, -6.863, -8.514], [-1.554, -0.001, -8.467], [-7.766, -4.999, -8.436], [-4.659, -4.977, -8.433], [-1.554, -1.887, -8.457], [-3.091, -9.35, -7.65], [-6.229, -9.349, -7.649], [-6.217, -4.374, -7.619], [-3.103, -4.373, -7.618], [-6.225, -7.457, -7.63], [-3.093, -7.457, -7.631], [-6.193, -2.466, -7.607], [-3.126, -2.466, -7.607], [-3.105, -4.967, -5.798], [-3.101, -6.862, -5.851], [-6.213, -4.967, -5.798], [-6.217, -6.861, -5.851], [-3.1, -9.933, -5.817], [-6.206, -1.884, -5.835], [-6.218, -9.933, -5.817], [-3.112, -1.884, -5.835], [-4.659, -7.446, -4.931], [-4.659, -9.345, -4.931], [-7.765, -7.446, -4.931], [-7.765, -9.345, -4.931], [-1.553, -2.472, -4.931], [-1.553, -4.371, -4.931], [-4.659, -2.472, -4.931], [-4.659, -4.371, -4.931], [-1.553, -4.959, -3.138], [-7.765, -6.858, -3.138], [-4.659, -4.959, -3.138], [-4.659, -6.858, -3.138], [-7.765, -9.932, -3.138], [-4.659, -1.885, -3.138], [-4.659, -9.932, -3.138], [-1.553, -1.885, -3.138], [-3.106, -7.446, -2.242], [-3.106, -9.345, -2.242], [-6.212, -7.446, -2.242], [-6.212, -9.345, -2.242], [-6.212, -2.472, -2.242], [-6.212, -4.371, -2.242], [-3.106, -2.472, -2.242], [-3.106, -4.371, -2.242], [-6.212, -4.959, -0.448], [-6.212, -6.858, -0.448], [-3.106, -4.959, -0.448], [-3.106, -6.858, -0.448], [-6.212, -9.932, -0.448], [-3.106, -1.885, -0.448], [-3.106, -9.932, -0.448], [-6.212, -1.885, -0.448], [-7.765, -7.446, 0.448], [-7.765, -9.345, 0.448], [-4.659, -7.446, 0.448], [-4.659, -9.345, 0.448], [-4.659, -2.472, 0.448], [-4.659, -4.371, 0.448], [-1.553, -2.472, 0.448], [-1.553, -4.371, 0.448], [-4.659, -4.959, 2.242], [-4.659, -6.858, 2.242], [-1.553, -4.959, 2.242], [-7.765, -6.858, 2.242], [-4.659, -9.932, 2.242], [-1.553, -1.885, 2.242], [-7.765, -9.932, 2.242], [-4.659, -1.885, 2.242], [-6.212, -7.446, 3.138], [-6.212, -9.345, 3.138], [-3.106, -7.446, 3.138], [-3.106, -9.345, 3.138], [-3.106, -2.472, 3.138], [-3.106, -4.371, 3.138], [-6.212, -2.472, 3.138], [-6.212, -4.371, 3.138], [-3.106, -4.959, 4.931], [-3.106, -6.858, 4.931], [-6.212, -4.959, 4.931], [-6.212, -6.858, 4.931], [-3.106, -9.932, 4.931], [-6.212, -1.885, 4.931], [-6.212, -9.932, 4.931], [-3.106, -1.885, 4.931], [-4.659, -7.453, 5.798], [-4.664, -9.348, 5.85], [-7.764, -7.453, 5.798], [-7.76, -9.348, 5.85], [-1.559, -2.472, 5.817], [-1.56, -4.37, 5.835], [-4.652, -2.472, 5.817], [-4.653, -4.37, 5.835], [-4.638, -4.951, 7.608], [-1.572, -4.951, 7.608], [-1.565, 0.003, 7.629], [-4.645, 0.004, 7.629], [-4.661, -6.859, 7.618], [-7.761, -6.859, 7.618], [-4.642, -1.888, 7.649], [-1.568, -1.888, 7.648], [-3.105, -7.462, 8.433], [-6.211, -7.484, 8.434], [-6.211, -4.373, 8.458], [-6.211, -2.487, 8.467], [-3.106, -9.349, 8.513], [-3.104, -2.488, 8.546], [-3.105, -4.38, 8.579], [-6.211, -9.368, 8.609], [-6.21, -4.927, 10.205], [-6.21, -0.033, 10.277], [-3.104, -6.845, 10.292], [-6.211, -1.913, 10.297], [-6.21, -6.84, 10.308], [-3.104, -4.946, 10.42], [-3.104, -0.02, 10.47], [-3.104, -1.921, 10.487], [-7.763, -7.58, 10.895], [-4.657, -7.579, 10.896], [-4.712, -2.593, 11.171], [-1.497, -2.592, 11.175], [-1.48, -4.425, 11.222], [-4.73, -4.425, 11.222], [-4.585, -9.347, 11.234], [-7.837, -9.347, 11.234], [-6.213, -5.216, 13.24], [-3.109, -9.01, 13.424], [-6.217, -2.148, 13.713], [-3.108, -5.789, 14.016], [-6.218, -8.38, 14.057], [-3.112, -5.458, 17.143], [-6.224, -2.161, 17.099], [-6.221, -8.779, 17.161], [-3.116, -2.145, 17.0], [-3.114, -8.827, 16.993], [-6.217, -5.42, 16.989], [-6.22, -5.457, 20.309], [-3.114, -2.156, 20.34], [-3.116, -8.772, 20.313], [-6.218, -2.136, 20.28], [-6.22, -8.78, 20.353], [-3.113, -5.47, 20.356], [-3.119, -5.48, 23.538], [-6.217, -2.154, 23.472], [-6.217, -8.779, 23.541], [-3.109, -2.2, 23.668], [-3.11, -8.741, 23.653], [-6.223, -5.466, 23.657]]}, "structure_relaxed_in_r2scan": {"lattice_angstrom": [[-6.212, 0.0, 0.0], [-3.106, -9.947, 0.0], [1.551, 4.164, 40.554]], "species": ["Te", "Te", "Te", "La", "La", "N", "N", "N", "N", "Al", "Al", "Al", "Al", "N", "Al", "Al", "N", "N", "N", "Al", "Al", "N", "N", "Al", "N", "Al", "Al", "Al", "N", "N", "N", "N", "N", "Al", "Al", "Al", "Al", "Al", "N", "Al", "N", "Al", "N", "Al", "N", "Al", "N", "Al", "N", "Al", "N", "Al", "N", "Al", "N", "Al", "N", "Al", "N", "Al", "N", "Al", "N", "Al", "N", "Al", "N", "Al", "N", "Al", "N", "Al", "N", "Al", "N", "Al", "N", "Al", "N", "Al", "N", "Al", "N", "Al", "N", "Al", "N", "Al", "N", "Al", "N", "Al", "N", "Al", "N", "Al", "N", "Al", "N", "Al", "N", "Al", "N", "Al", "N", "Al", "N", "Al", "N", "Al", "N", "Al", "N", "Al", "N", "Al", "N", "Al", "Al", "Al", "Al", "N", "N", "N", "N", "Al", "Al", "N", "Al", "N", "Al", "N", "N", "Al", "Al", "N", "N", "N", "Al", "Al", "N", "Al", "Al", "Al", "Al", "N", "N", "N", "N", "La", "La", "Te", "Te", "Te", "La", "La", "La", "Te", "Te", "Te", "La", "La", "La", "Te", "Te", "Te", "La", "La", "La", "Te", "Te", "Te"], "cartesian_positions_angstrom": [[-7.764, -5.954, -14.021], [-4.666, -3.308, -13.905], [-4.666, -9.624, -13.638], [-4.659, -6.478, -13.456], [-1.558, -2.825, -13.251], [-6.14, -6.829, -11.187], [-3.176, -6.83, -11.186], [-3.04, -1.905, -11.168], [-6.28, -1.904, -11.168], [-3.04, -0.078, -11.188], [-6.279, -0.078, -11.186], [-6.206, -5.022, -11.039], [-3.112, -5.021, -11.045], [-7.765, -9.356, -10.472], [-7.765, -7.441, -10.476], [-4.66, -2.448, -10.417], [-1.553, -4.338, -10.318], [-4.66, -9.343, -10.268], [-4.659, -4.344, -10.283], [-4.658, -7.456, -10.276], [-1.554, -2.425, -10.207], [-7.764, -6.874, -8.576], [-4.659, -1.878, -8.55], [-4.659, 0.015, -8.574], [-4.659, -6.854, -8.48], [-1.553, 0.014, -8.482], [-7.765, -4.986, -8.491], [-4.659, -4.966, -8.48], [-1.553, -1.874, -8.438], [-3.088, -9.341, -7.636], [-6.23, -9.341, -7.636], [-6.216, -4.368, -7.619], [-3.102, -4.367, -7.619], [-6.226, -7.445, -7.635], [-3.092, -7.445, -7.636], [-6.192, -2.462, -7.616], [-3.126, -2.461, -7.616], [-3.104, -4.964, -5.823], [-3.101, -6.86, -5.831], [-6.213, -4.964, -5.823], [-6.217, -6.86, -5.831], [-3.099, -9.932, -5.834], [-6.206, -1.883, -5.821], [-6.219, -9.932, -5.834], [-3.112, -1.883, -5.821], [-4.659, -7.446, -4.931], [-4.659, -9.345, -4.931], [-7.765, -7.446, -4.931], [-7.765, -9.345, -4.931], [-1.553, -2.472, -4.931], [-1.553, -4.371, -4.931], [-4.659, -2.472, -4.931], [-4.659, -4.371, -4.931], [-1.553, -4.959, -3.138], [-7.765, -6.858, -3.138], [-4.659, -4.959, -3.138], [-4.659, -6.858, -3.138], [-7.765, -9.932, -3.138], [-4.659, -1.885, -3.138], [-4.659, -9.932, -3.138], [-1.553, -1.885, -3.138], [-3.106, -7.446, -2.242], [-3.106, -9.345, -2.242], [-6.212, -7.446, -2.242], [-6.212, -9.345, -2.242], [-6.212, -2.472, -2.242], [-6.212, -4.371, -2.242], [-3.106, -2.472, -2.242], [-3.106, -4.371, -2.242], [-6.212, -4.959, -0.448], [-6.212, -6.858, -0.448], [-3.106, -4.959, -0.448], [-3.106, -6.858, -0.448], [-6.212, -9.932, -0.448], [-3.106, -1.885, -0.448], [-3.106, -9.932, -0.448], [-6.212, -1.885, -0.448], [-7.765, -7.446, 0.448], [-7.765, -9.345, 0.448], [-4.659, -7.446, 0.448], [-4.659, -9.345, 0.448], [-4.659, -2.472, 0.448], [-4.659, -4.371, 0.448], [-1.553, -2.472, 0.448], [-1.553, -4.371, 0.448], [-4.659, -4.959, 2.242], [-4.659, -6.858, 2.242], [-1.553, -4.959, 2.242], [-7.765, -6.858, 2.242], [-4.659, -9.932, 2.242], [-1.553, -1.885, 2.242], [-7.765, -9.932, 2.242], [-4.659, -1.885, 2.242], [-6.212, -7.446, 3.138], [-6.212, -9.345, 3.138], [-3.106, -7.446, 3.138], [-3.106, -9.345, 3.138], [-3.106, -2.472, 3.138], [-3.106, -4.371, 3.138], [-6.212, -2.472, 3.138], [-6.212, -4.371, 3.138], [-3.106, -4.959, 4.931], [-3.106, -6.858, 4.931], [-6.212, -4.959, 4.931], [-6.212, -6.858, 4.931], [-3.106, -9.932, 4.931], [-6.212, -1.885, 4.931], [-6.212, -9.932, 4.931], [-3.106, -1.885, 4.931], [-4.66, -7.45, 5.823], [-4.664, -9.346, 5.831], [-7.764, -7.45, 5.823], [-7.76, -9.346, 5.831], [-1.56, -2.471, 5.834], [-1.559, -4.37, 5.822], [-4.652, -2.471, 5.834], [-4.653, -4.369, 5.822], [-4.64, -4.948, 7.617], [-1.573, -4.948, 7.617], [-1.566, 0.015, 7.636], [-4.645, 0.015, 7.636], [-4.663, -6.854, 7.62], [-7.761, -6.854, 7.62], [-4.641, -1.881, 7.637], [-1.571, -1.881, 7.637], [-3.106, -7.453, 8.483], [-6.212, -7.473, 8.491], [-6.212, -4.361, 8.439], [-6.212, -2.473, 8.482], [-3.106, -9.341, 8.481], [-3.106, -2.473, 8.574], [-3.106, -4.366, 8.552], [-6.212, -9.361, 8.575], [-6.212, -4.911, 10.209], [-6.212, 0.005, 10.278], [-3.106, -6.83, 10.289], [-6.212, -1.883, 10.267], [-6.212, -6.824, 10.315], [-3.106, -4.934, 10.422], [-3.106, 0.019, 10.475], [-3.106, -1.896, 10.472], [-7.768, -7.509, 11.043], [-4.656, -7.509, 11.04], [-4.726, -2.564, 11.187], [-1.487, -2.564, 11.188], [-1.486, -4.39, 11.171], [-4.727, -4.39, 11.171], [-4.589, -9.316, 11.188], [-7.834, -9.317, 11.186], [-6.216, -5.292, 13.259], [-3.109, -8.939, 13.461], [-6.214, -2.142, 13.635], [-3.112, -5.759, 13.952], [-6.215, -8.413, 14.004], [-3.108, -5.505, 17.099], [-6.217, -2.168, 17.053], [-6.217, -8.75, 17.117], [-3.11, -2.15, 16.962], [-3.112, -8.839, 16.953], [-6.214, -5.428, 16.92], [-6.219, -5.452, 20.256], [-3.111, -2.17, 20.301], [-3.113, -8.781, 20.282], [-6.216, -2.152, 20.218], [-6.22, -8.784, 20.313], [-3.114, -5.468, 20.318], [-3.115, -5.471, 23.492], [-6.22, -2.123, 23.416], [-6.216, -8.814, 23.513], [-3.113, -2.197, 23.626], [-3.11, -8.736, 23.628], [-6.221, -5.47, 23.6]]}}], "notes_on_the_results": {"notes": ["the search could add or remove atoms at the chemical potentials given, as if from a reservoir, and the interface energy includes what that gained; had the two crystals been their only source, with pure elements left over, the same cells would give 2.25 J/m², or less if those elements reacted in turn"]}, "run_times": ["structure search with the learned potential PET-MAD (172 atoms): 800 s on 16 vCPUs (AMD EPYC).", "r²SCAN relaxation in our DFT code (172 atoms): 190 s on 16 vCPUs (AMD EPYC).", "r²SCAN single point in our DFT code (172 atoms): 364 s on 16 vCPUs (AMD EPYC)."]}